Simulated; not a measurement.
{"formula": "Y4N2Te2S", "space_group": "C2/m", "property": "effective masses", "method": {"name": "r²SCAN without spin–orbit coupling or phonons, as the bare bands' conductivity masses, averaged over each edge's carriers at 300 K", "program": "The DFT code and BoltzTraP2 26.3.1", "known_error": "In our tests against HSE06 with spin–orbit coupling, r²SCAN's mean masses were 8% off for the electrons of 12 semiconductors and 13% off for the holes of nine, which were mostly too light."}, "notes": ["A carrier's mass is the harmonic mean over directions.", "The distance to the next band is the least at one k-point, among the states within 0.1 eV of the edge.", "Spin–orbit coupling on its heavy atoms can change the masses markedly.", "Coordinates of k are in the reciprocal axes of the conventional cell."], "caution": "The crystal's structure or ground state is in some doubt; see the notes after the results.", "values": {"electron_mass_mₑ": 0.77, "electron_masses_by_direction_mₑ": {"along b": 0.35, "at 19° from a": 1.4, "at 19° from the normal to the ab plane": 3.6}, "electron_density_of_states_mass_mₑ": 1.6, "effective_density_of_conduction_states_at_300_K_per_cm3": 5e+19, "conduction_bottom_at": "near k = (0.6, 0, −0.8)", "distance_to_the_next_conduction_band_eV": 1.48, "hole_mass_mₑ": 0.42, "hole_masses_by_direction_mₑ": {"along b": 0.18, "at 6° from a": 0.82, "at 6° from the normal to the ab plane": 2.6}, "hole_density_of_states_mass_mₑ": 0.68, "effective_density_of_valence_states_at_300_K_per_cm3": 1.4e+19, "valence_top_at": "zone-boundary point k = (0, 0, 0.5)", "distance_to_the_next_valence_band_eV": 0.38}, "structure": {"cell": {"a": 13.88, "b": 4.023, "c": 10.491, "beta": 131.75}, "sites": [["Y", "4i", 0.2406, 0, 0.3623], ["Y", "4i", 0.4493, 0, 0.1405], ["N", "4i", 0.3482, 0, 0.6412], ["Te", "4i", 0.1548, 0, 0.7596], ["S", "2a", 0, 0, 0]], "relaxed_in": "r²SCAN", "starting_structure": "a calculated one, made by putting other elements into a structure from the Materials Project or the Crystallography Open Database and relaxing it with the learned potential PET-OMat"}, "ground_state": {"method": "r²SCAN", "program": "dft", "energy_above_hull_meV_per_atom": 2, "magnetic_order": "none"}, "notes_on_the_results": {"notes": ["The remaining notes are on the crystal's structure and ground state.", "Without spin–orbit coupling, a narrow gap in r²SCAN of a compound of Sb, Te, Hg or Tl can be too wide as well as too narrow."]}, "run_times": {"this_property": ["r²SCAN single point with band energies, 2 runs (9 atoms, 48 k-points): 11 s (bands at 1 k-point) and 18 s (bands at 86 k-points) on 4 vCPUs (AMD EPYC).", "r²SCAN single point with band energies, 4 runs (9 atoms, 48 k-points): from 10 s (bands at 253 k-points) to 12 s (bands at 293 k-points) on 16 vCPUs (AMD EPYC), summing to 42 s.", "BoltzTraP2, band interpolation and Boltzmann transport (9 atoms, 3 bands, 592 irreducible k-points): 11 s on 4 vCPUs (AMD EPYC).", "Together these used 14 vCPU-minutes."]}}